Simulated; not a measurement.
{"formula": "Ag4MnGe2S7", "space_group": "Cc", "property": "surface energy and band edges", "of": {"face": "(1 1 -1)", "terminations": ["S, with Ag at 0.14 Å beneath it as cut", "S, with Ag at 0.41 Å beneath it as cut"]}, "method": {"name": "r²SCAN on a slab, with HSE06 for the band edges that are marked so", "program": "dft", "known_error": "Magnets with a gap are untested, and on ten faces of other crystals ionisation energies were on average 0.8 eV too low in r²SCAN and 0.4 eV off in HSE06, and up to 1.7 and 1.1 too low."}, "notes": ["The slab was started in the crystal's magnetic order, and no other was tried at the face.", "The moments are sizes, for each element's outermost atoms, however deep those lie. Each is within a sphere whose radius is about 0.4 of its atom's shortest bond, so a change in that bond at the face changes the value by that alone.", "The cut breaks 7.9 Ag–S (2.52 to 2.68 Å) and 1.8 Mn–S (2.42 to 2.45 Å) bonds per nm², for the two new faces together.", "The slab's two sides differ, so its energy and stress are their means, and any pair of numbers is in the order of the terminations.", "The slab's atoms weren't shaken in DFT, so any distortion that orders the orbitals at the face may have been missed. In our tests with a U on six faces whose ions have a choice of orbitals, shaking lowered two surface energies, by 12 and 23%.", "The slab is bare and stoichiometric. A learned potential (PET-OMat) chose its cut and starting positions, from which r²SCAN relaxed it, with its middle held. A reconstruction may have been missed.", "The remaining notes are on the crystal's structure and ground state.", "r²SCAN can choose the wrong magnetic order, or give one to a crystal that really has none."], "caution": "Some of these results are doubtful; see the notes after them.", "values": {"mean_surface_energy_J_per_m2": 0.3, "ionisation_energy_eV": [5.86, 5.91], "electron_affinity_eV": [4.45, 4.49], "ionisation_energy_hse06_eV": [6.37, 6.4], "electron_affinity_hse06_eV": [4.21, 4.25], "mean_tensile_surface_stress_averaged_over_directions_N_per_m": -0.1, "outer_atoms_move_out_from_slab_middle_A": [{"S": 0.14}, {"S": 0.0}], "moment_within_spheres_of_topmost_atoms_μB": [{"Mn": 4.17}, {"Mn": 4.15}], "their_moment_within_spheres_in_the_crystal_μB": [{"Mn": 4.18}, {"Mn": 4.18}]}, "structure": {"cell": {"a": 17.499, "b": 6.776, "c": 10.463, "beta": 93.29}, "sites": [["Ag", "4a", 0, 0.1222, 0], ["Ag", "4a", 0.0596, 0.3164, 0.3444], ["Ag", "4a", 0.2143, 0.3017, 0.0687], ["Ag", "4a", 0.2771, 0.1676, 0.4489], ["Mn", "4a", 0.4307, 0.1805, 0.1574], ["Ge", "4a", 0.1408, 0.1731, 0.7396], ["Ge", "4a", 0.3533, 0.3265, 0.7943], ["S", "4a", 0.0495, 0.2073, 0.582], ["S", "4a", 0.1042, 0.3332, 0.9072], ["S", "4a", 0.1745, 0.135, 0.2705], ["S", "4a", 0.245, 0.3348, 0.6575], ["S", "4a", 0.3353, 0.1785, 0.9788], ["S", "4a", 0.3846, 0.3615, 0.3368], ["S", "4a", 0.4443, 0.1753, 0.6916]], "relaxed_in": "r²SCAN", "starting_structure": "a guess, made by putting other elements into another crystal's structure, and relaxing or resizing it with learned potentials", "slab": {"atoms": 168, "thickness_A": 16.4, "surface_cell": {"a": 13.67, "b": 17.32, "gamma": 106.5}}}, "ground_state": {"method": "r²SCAN", "program": "dft", "energy_above_hull_meV_per_atom": 1, "magnetic_order": "antiferromagnetic"}, "notes_on_the_results": {"notes": ["Relaxing moves Ag atoms by up to 1.1 Å, so the values are of a face that has rearranged, and may no longer end as it was cut.", "Another cut of this face, which the learned potential puts about as low or lower, wasn't calculated to the end or failed a check.", "The remaining notes are on the crystal's structure and ground state.", "Without a U, the gap in r²SCAN of a compound with moments on an open d shell can be several times too narrow."]}, "run_times": {"this_property": ["The learned potential PET-OMat, first guess at the structure, which DFT may not use (56 atoms): 11 s on 4 vCPUs (AMD EPYC).", "The learned potential PET-OMat, screening and relaxations of candidate slabs, 8 runs: from 8 s (at most 96 atoms) to 12 min (at most 173 atoms, 12 faces) on 16 vCPUs (AMD EPYC), summing to 23 min.", "r²SCAN single point, 25 runs (spin-polarised): from 36 s (56 atoms, 12 k-points) to 13 min (56 atoms, 160 k-points) on 16 vCPUs, summing to 1.9 h.", "r²SCAN single point, 8 runs (spin-polarised): from 12 min (168 atoms, 16 k-points, cell with vacuum) to 54 min (168 atoms, 24 k-points, cell with vacuum) on 32 vCPUs, summing to 3.4 h.", "r²SCAN relaxation in a fixed cell, 4 runs (spin-polarised, cell with vacuum): from 2.6 min (56 atoms, 4 k-points, 6 steps) to 5.6 min (112 atoms, 2 k-points, 6 steps) on 16 vCPUs, summing to 17 min.", "r²SCAN single point with band energies, 3 runs (spin-polarised): from 59 s (56 atoms, 8 k-points, bands at 1 k-point) to 16 min (168 atoms, 4 k-points, bands at 14 k-points, cell with vacuum) on 16 vCPUs, summing to 29 min.", "HSE06 single point with band energies (56 atoms, 4 k-points, bands at 1 k-point, spin-polarised): 1.9 min on 32 vCPUs (AMD EPYC).", "HSE06 single point, 2 runs (spin-polarised, cell with vacuum): 6.5 min (112 atoms, 1 k-point) and 11 min (56 atoms, 4 k-points) on 16 vCPUs (Intel Xeon).", "Together these used 164 vCPU-hours.", "These runs were for 10 cuts of its faces together."]}}